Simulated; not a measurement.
{"material": "TiB on 3C-SiC(001)", "family": "contacts to silicon carbide", "design": {"semiconductor": "3C-SiC", "face": "(001)", "contact": "TiB"}, "name": "TiB on 3C-SiC(001)", "semiconductor": "3C-SiC", "semiconductor_face": "(001)", "contact": "TiB", "contact_structure": "relaxed from COD 9008946", "contact_space_group": "Pnma", "spin": "none, so any magnetic order is left out", "terminating_element": null, "segregated_element": null, "method": "Periodic cells of alternating semiconductor and contact, each with two interfaces and its own orientation of the contact, which takes the strain. The learned potential PET-MAD chose each cell's endings and arrangement. Our DFT code then relaxed all but the semiconductor's middle in r²SCAN (PAW, 480 eV). A barrier joins r²SCAN's Fermi level to the bulk's HSE06 band edges through the electrostatic potential in that middle, with spin–orbit coupling in the valence edge. It and the interface energy are means of the cell's two interfaces. The interface energy is against the bulk semiconductor and the strained contact, whose strain energy is the learned potential's, at the chemical potentials given, which are in the middle of any range that is left free, and against the pure element for any added atoms. That with no reservoir has each cell at the potentials that favour it least, of those that the two crystals allow. A relaxation has settled once its forces are under 0.12 eV/Å and the next step promises under 0.03 eV, or once they are under 0.35 eV/Å and two steps have gained under 0.03 eV.", "check_against_measurements": {"summary": "This method failed its comparison with measurements on such contacts. Against 8 published barriers of cleanly laid or reacted contacts on bare 6H-SiC, it was 0.39 eV off (root mean square), and 0.18 eV too high on average. Seven more, on oxygen-covered 3C-SiC, were 0.71 eV too low. Over all 15, the difference between two contacts was 0.51 eV off, which is worse than the 0.41 eV of predicting none, and had the right sign in only 12 of 23 pairs that differ by 0.2 eV or more. Most compounds, and interface energies, are unchecked. The calculated gaps are 0.11 to 0.14 eV under the measured ones in Hara's thesis (Kyoto University). So these values are this method's, and aren't known to be a real contact's.", "properties": {}}, "notes": ["every interface is clean and at 0 K; the search lets the outer 3 to 4 Å of each crystal mix, which for a reactive metal can take up most or all of the contact, as that may be only 11 Å thick", "the search is short and can miss the lowest arrangement, and the barriers have no image lowering or band bending", "the k-mesh is shifted to leave out the zone's centre, so states at a band's very edge aren't sampled; a negative barrier means that the Fermi level lies in the band, and its size is rough", "VASP supplied the band edges' small steps from the k-mesh to the true extrema, and the spin–orbit shift"], "caution": "Some of these results are doubtful; see the notes after them.", "electron_barrier_eV": 0.2, "hole_barrier_eV": 2.02, "hse06_band_gap_eV": 2.22, "interface_energy_J_per_m2": 1.76, "interface_energy_with_no_reservoir_J_per_m2": 2.7, "values_are": "means over the cells", "cells_without_a_result": 0, "barrier_standard_error_eV": 0.23, "barrier_standard_error_is": "from these cells' scatter", "chemical_potentials_against_the_elements_eV": {"Si": -0.36, "C": -0.36, "Ti": -0.9, "B": -0.9}, "cells": [{"contact_face": "(001)", "contact_strains_percent": [1.0, 0.9], "area_angstrom2": 37.9, "formula": "C38B24Si36Ti27", "electron_barrier_eV": -0.03, "hole_barrier_eV": 2.25, "interface_energy_J_per_m2": 1.78, "rough_electron_barriers_at_the_semiconductors_upper_and_lower_faces_from_the_field_in_its_middle_eV": [-0.1, 0.03], "k_mesh": [4, 4, 1], "largest_force_eV_per_angstrom": 0.052, "relaxation_settled": true, "thickest_mixed_layer_angstrom": 0.4, "contact_atoms": 51, "contact_atoms_over_3.6_angstrom_from_the_semiconductors": 30, "structure_from_the_learned_potential": {"lattice_angstrom": [[6.157, 0.0, 0.0], [0.0, 6.157, 0.0], [1.543, 2.721, 34.593]], "species": ["B", "B", "Ti", "Ti", "B", "Ti", "Ti", "B", "B", "B", "Ti", "Ti", "Ti", "C", "C", "C", "C", "Si", "Si", "Si", "Si", "C", "C", "C", "C", "Si", "Si", "Si", "Si", "C", "C", "C", "C", "Si", "Si", "Si", "Si", "C", "C", "C", "C", "Si", "Si", "Si", "Si", "C", "C", "C", "C", "Si", "Si", "Si", "Si", "C", "C", "C", "C", "Si", "Si", "Si", "Si", "C", "C", "C", "C", "Si", "Si", "Si", "Si", "C", "C", "C", "C", "Si", "Si", "Si", "Si", "C", "C", "C", "C", "Si", "Si", "Si", "Si", "Ti", "Ti", "C", "C", "Ti", "Ti", "B", "B", "B", "B", "Ti", "Ti", "Ti", "Ti", "B", "B", "B", "B", "Ti", "Ti", "Ti", "Ti", "B", "B", "B", "B", "Ti", "Ti", "Ti", "Ti", "B", "B", "B", "B", "Ti", "Ti", "Ti", "Ti", "B", "B"], "cartesian_positions_angstrom": [[3.077, 3.676, -12.933], [-0.002, 3.681, -12.911], [1.53, 5.455, -12.867], [4.624, 5.454, -12.867], [3.077, 0.586, -11.694], [1.511, 2.458, -11.656], [4.642, 2.459, -11.656], [-0.0, 0.603, -11.647], [4.63, 0.282, -10.787], [1.526, 0.283, -10.787], [-0.001, 4.646, -10.477], [3.076, 4.638, -10.449], [3.081, 1.546, -9.722], [1.586, 3.173, -9.43], [4.569, 3.171, -9.43], [4.581, 6.05, -9.25], [1.574, 6.05, -9.25], [-0.001, 3.079, -8.312], [-0.001, 6.129, -8.173], [3.077, 3.279, -8.157], [3.076, 6.018, -8.066], [3.078, 1.567, -7.169], [6.156, 1.556, -7.162], [-0.0, 4.589, -7.078], [3.078, 4.616, -6.926], [1.53, 1.554, -6.034], [4.626, 1.554, -6.034], [1.497, 4.61, -5.943], [4.658, 4.61, -5.944], [1.531, 0.018, -4.913], [1.533, 3.064, -4.9], [4.625, 0.018, -4.913], [4.624, 3.064, -4.9], [3.079, 3.079, -3.81], [3.079, 0.0, -3.81], [6.157, 3.079, -3.81], [6.157, 0.0, -3.81], [3.079, 4.618, -2.721], [3.079, 1.539, -2.721], [6.157, 4.618, -2.721], [6.157, 1.539, -2.721], [4.618, 1.539, -1.633], [4.618, 4.618, -1.633], [1.539, 1.539, -1.633], [1.539, 4.618, -1.633], [4.618, 3.079, -0.544], [4.618, 0.0, -0.544], [1.539, 3.079, -0.544], [1.539, 0.0, -0.544], [0.0, 0.0, 0.544], [0.0, 3.079, 0.544], [3.079, 0.0, 0.544], [3.079, 3.079, 0.544], [0.0, 1.539, 1.633], [0.0, 4.618, 1.633], [3.079, 1.539, 1.633], [3.079, 4.618, 1.633], [1.539, 4.618, 2.721], [1.539, 1.539, 2.721], [4.618, 4.618, 2.721], [4.618, 1.539, 2.721], [1.539, 0.0, 3.81], [1.539, 3.079, 3.81], [4.618, 0.0, 3.81], [4.618, 3.079, 3.81], [3.079, 3.071, 4.895], [3.079, 0.003, 4.88], [6.158, 3.071, 4.895], [6.158, 0.003, 4.88], [3.079, 4.631, 5.982], [6.158, 4.631, 5.982], [3.079, 1.52, 6.002], [0.0, 1.52, 6.002], [1.54, 4.636, 7.047], [4.618, 4.636, 7.047], [4.619, 1.512, 7.078], [1.54, 1.512, 7.078], [4.618, 3.064, 8.118], [1.539, 3.065, 8.118], [1.538, 0.004, 8.234], [4.617, 0.004, 8.234], [6.157, 3.388, 9.132], [3.079, 3.388, 9.132], [6.157, 5.703, 9.297], [3.078, 5.703, 9.297], [1.54, 1.333, 10.378], [4.619, 1.333, 10.378], [3.079, 2.771, 10.829], [6.158, 2.771, 10.829], [4.619, 4.162, 11.523], [1.54, 4.162, 11.523], [0.0, 6.036, 11.551], [3.079, 6.036, 11.551], [4.618, 0.219, 12.432], [1.54, 0.219, 12.432], [3.08, 1.959, 12.735], [0.001, 1.959, 12.735], [3.079, 5.096, 13.756], [0.001, 5.096, 13.756], [4.618, 3.305, 13.888], [1.54, 3.305, 13.888], [3.079, 2.959, 14.828], [6.158, 2.959, 14.828], [4.619, 1.123, 14.937], [1.54, 1.123, 14.937], [4.62, 4.236, 16.068], [1.541, 4.236, 16.068], [3.08, 6.024, 16.19], [0.002, 6.024, 16.19], [4.619, 0.234, 17.098], [1.54, 0.234, 17.097], [3.08, 2.038, 17.198], [0.002, 2.038, 17.198], [3.081, 5.115, 18.36], [0.001, 5.115, 18.36], [4.619, 3.314, 18.458], [1.541, 3.313, 18.457], [3.079, 2.948, 19.37], [6.159, 2.948, 19.37], [4.619, 1.15, 19.473], [1.541, 1.148, 19.478], [4.621, 4.231, 20.629], [1.542, 4.229, 20.629], [3.084, 6.028, 20.75], [0.0, 6.028, 20.75]]}, "structure_relaxed_in_r2scan": {"lattice_angstrom": [[6.157, 0.0, 0.0], [0.0, 6.157, 0.0], [1.542, 2.663, 34.606]], "species": ["B", "B", "Ti", "Ti", "B", "Ti", "Ti", "B", "B", "B", "Ti", "Ti", "Ti", "C", "C", "C", "C", "Si", "Si", "Si", "Si", "C", "C", "C", "C", "Si", "Si", "Si", "Si", "C", "C", "C", "C", "Si", "Si", "Si", "Si", "C", "C", "C", "C", "Si", "Si", "Si", "Si", "C", "C", "C", "C", "Si", "Si", "Si", "Si", "C", "C", "C", "C", "Si", "Si", "Si", "Si", "C", "C", "C", "C", "Si", "Si", "Si", "Si", "C", "C", "C", "C", "Si", "Si", "Si", "Si", "C", "C", "C", "C", "Si", "Si", "Si", "Si", "Ti", "Ti", "C", "C", "Ti", "Ti", "B", "B", "B", "B", "Ti", "Ti", "Ti", "Ti", "B", "B", "B", "B", "Ti", "Ti", "Ti", "Ti", "B", "B", "B", "B", "Ti", "Ti", "Ti", "Ti", "B", "B", "B", "B", "Ti", "Ti", "Ti", "Ti", "B", "B"], "cartesian_positions_angstrom": [[3.076, 3.69, -12.928], [-0.003, 3.683, -12.916], [1.524, 5.479, -12.859], [4.628, 5.479, -12.859], [3.076, 0.605, -11.695], [1.506, 2.47, -11.637], [4.645, 2.47, -11.637], [-0.003, 0.615, -11.664], [4.633, 0.294, -10.786], [1.518, 0.294, -10.786], [-0.003, 4.63, -10.491], [3.076, 4.647, -10.463], [3.076, 1.524, -9.704], [1.578, 3.167, -9.43], [4.574, 3.167, -9.431], [4.577, 6.042, -9.258], [1.575, 6.042, -9.258], [-0.003, 3.07, -8.317], [-0.002, 6.131, -8.187], [3.076, 3.276, -8.164], [3.076, 6.008, -8.071], [3.078, 1.56, -7.158], [6.156, 1.55, -7.152], [-0.001, 4.59, -7.084], [3.077, 4.611, -6.93], [1.53, 1.551, -6.038], [4.625, 1.551, -6.037], [1.496, 4.608, -5.948], [4.659, 4.608, -5.949], [1.533, 0.015, -4.907], [1.533, 3.064, -4.896], [4.624, 0.015, -4.907], [4.624, 3.064, -4.896], [3.079, 3.079, -3.81], [3.079, 0.0, -3.81], [6.157, 3.079, -3.81], [6.157, 0.0, -3.81], [3.079, 4.618, -2.721], [3.079, 1.539, -2.721], [6.157, 4.618, -2.721], [6.157, 1.539, -2.721], [4.618, 1.539, -1.633], [4.618, 4.618, -1.633], [1.539, 1.539, -1.633], [1.539, 4.618, -1.633], [4.618, 3.079, -0.544], [4.618, 0.0, -0.544], [1.539, 3.079, -0.544], [1.539, 0.0, -0.544], [0.0, 0.0, 0.544], [0.0, 3.079, 0.544], [3.079, 0.0, 0.544], [3.079, 3.079, 0.544], [0.0, 1.539, 1.633], [0.0, 4.618, 1.633], [3.079, 1.539, 1.633], [3.079, 4.618, 1.633], [1.539, 4.618, 2.721], [1.539, 1.539, 2.721], [4.618, 4.618, 2.721], [4.618, 1.539, 2.721], [1.539, 0.0, 3.81], [1.539, 3.079, 3.81], [4.618, 0.0, 3.81], [4.618, 3.079, 3.81], [3.078, 3.077, 4.905], [3.078, 0.009, 4.892], [6.157, 3.077, 4.905], [6.157, 0.009, 4.892], [3.078, 4.636, 5.99], [6.157, 4.636, 5.99], [3.078, 1.531, 5.994], [0.0, 1.531, 5.994], [1.539, 4.643, 7.07], [4.618, 4.643, 7.069], [4.618, 1.528, 7.085], [1.539, 1.528, 7.086], [4.618, 3.068, 8.123], [1.539, 3.068, 8.125], [1.539, 0.027, 8.228], [4.618, 0.027, 8.225], [6.156, 3.42, 9.16], [3.08, 3.42, 9.16], [6.155, 5.745, 9.318], [3.08, 5.745, 9.318], [1.539, 1.343, 10.455], [4.618, 1.344, 10.458], [3.078, 2.795, 10.861], [6.158, 2.795, 10.861], [4.618, 4.128, 11.558], [1.539, 4.126, 11.561], [0.0, 6.033, 11.646], [3.079, 6.033, 11.647], [4.618, 0.2, 12.52], [1.539, 0.2, 12.518], [3.079, 1.944, 12.756], [-0.0, 1.944, 12.756], [3.079, 5.049, 13.8], [0.0, 5.049, 13.8], [4.618, 3.268, 13.944], [1.54, 3.267, 13.944], [3.078, 2.915, 14.871], [6.158, 2.915, 14.871], [4.618, 1.089, 14.976], [1.54, 1.091, 14.977], [4.618, 4.197, 16.114], [1.54, 4.195, 16.114], [3.079, 5.986, 16.218], [0.0, 5.986, 16.218], [4.618, 0.194, 17.136], [1.54, 0.192, 17.134], [3.079, 2.002, 17.222], [0.0, 2.002, 17.222], [3.081, 5.069, 18.388], [-0.002, 5.069, 18.388], [4.618, 3.278, 18.493], [1.54, 3.277, 18.491], [3.079, 2.904, 19.394], [6.157, 2.904, 19.394], [4.618, 1.101, 19.5], [1.54, 1.116, 19.5], [4.618, 4.191, 20.678], [1.54, 4.169, 20.666], [3.08, 5.986, 20.77], [-0.001, 5.986, 20.77]]}}, {"contact_face": "(100)", "contact_strains_percent": [1.3, 1.0], "area_angstrom2": 56.9, "formula": "C51B40Si54Ti48", "electron_barrier_eV": 0.43, "hole_barrier_eV": 1.79, "interface_energy_J_per_m2": 1.73, "rough_electron_barriers_at_the_semiconductors_upper_and_lower_faces_from_the_field_in_its_middle_eV": [0.22, 0.64], "k_mesh": [4, 4, 1], "largest_force_eV_per_angstrom": 0.098, "relaxation_settled": true, "thickest_mixed_layer_angstrom": 0.0, "contact_atoms": 88, "contact_atoms_over_3.6_angstrom_from_the_semiconductors": 63, "structure_from_the_learned_potential": {"lattice_angstrom": [[6.157, 0.0, 0.0], [0.0, 9.236, 0.0], [1.553, 2.446, 36.777]], "species": ["Ti", "Ti", "Ti", "Ti", "B", "B", "B", "B", "B", "B", "B", "B", "Ti", "Ti", "Ti", "Ti", "Ti", "Ti", "Ti", "Ti", "C", "C", "C", "Si", "Si", "Si", "Si", "Si", "Si", "C", "C", "C", "C", "C", "C", "Si", "Si", "Si", "Si", "Si", "Si", "C", "C", "C", "C", "C", "C", "Si", "Si", "Si", "Si", "Si", "Si", "C", "C", "C", "C", "C", "C", "Si", "Si", "Si", "Si", "Si", "Si", "C", "C", "C", "C", "C", "C", "Si", "Si", "Si", "Si", "Si", "Si", "C", "C", "C", "C", "C", "C", "Si", "Si", "Si", "Si", "Si", "Si", "C", "C", "C", "C", "C", "C", "Si", "Si", "Si", "Si", "Si", "Si", "C", "C", "C", "C", "C", "C", "Si", "Si", "Si", "Si", "Si", "Si", "C", "C", "C", "C", "C", "C", "Si", "Si", "Si", "Si", "Si", "Si", "Ti", "Ti", "Ti", "Ti", "Ti", "Ti", "Ti", "Ti", "B", "B", "B", "B", "B", "B", "B", "B", "Ti", "Ti", "Ti", "Ti", "Ti", "Ti", "Ti", "Ti", "B", "B", "B", "B", "B", "B", "B", "B", "Ti", "Ti", "Ti", "Ti", "Ti", "Ti", "Ti", "Ti", "B", "B", "B", "B", "B", "B", "B", "B", "Ti", "Ti", "Ti", "Ti", "Ti", "Ti", "Ti", "Ti", "B", "B", "B", "B", "B", "B", "B", "B", "Ti", "Ti", "Ti", "Ti"], "cartesian_positions_angstrom": [[4.616, 0.627, -13.048], [1.537, 0.635, -13.045], [4.616, 5.227, -13.012], [1.536, 5.231, -13.006], [1.537, 7.45, -12.198], [4.615, 7.431, -12.178], [4.615, 2.805, -12.146], [1.537, 2.813, -12.071], [6.149, 6.541, -11.771], [3.082, 6.541, -11.771], [3.071, 1.884, -11.723], [0.005, 1.884, -11.723], [3.078, 8.744, -10.954], [6.153, 8.744, -10.954], [6.105, 4.078, -10.86], [3.123, 4.078, -10.858], [1.538, 6.527, -10.108], [4.618, 1.708, -10.092], [4.616, 6.426, -10.058], [1.539, 1.77, -9.942], [4.618, 8.829, -9.372], [1.539, 8.855, -9.369], [4.617, 3.735, -9.322], [6.12, 3.258, -8.261], [3.119, 3.257, -8.259], [3.087, 9.06, -8.258], [6.149, 9.06, -8.258], [2.949, 6.155, -8.04], [0.126, 6.156, -8.04], [6.149, 1.532, -7.276], [3.088, 1.532, -7.274], [0.022, 4.615, -6.989], [3.056, 4.615, -6.988], [0.003, 7.707, -6.984], [3.074, 7.707, -6.984], [1.539, 1.546, -6.088], [4.619, 1.539, -6.082], [4.618, 4.617, -5.958], [4.617, 7.699, -5.949], [1.539, 7.712, -5.937], [1.539, 4.608, -5.925], [1.539, 3.045, -4.912], [1.539, 6.161, -4.87], [1.539, 0.041, -4.916], [4.618, 3.052, -4.925], [4.618, 6.154, -4.88], [4.617, 0.029, -4.918], [3.079, 0.0, -3.81], [3.079, 3.079, -3.81], [3.079, 6.157, -3.81], [6.157, 0.0, -3.81], [6.157, 3.079, -3.81], [6.157, 6.157, -3.81], [3.079, 1.539, -2.721], [3.079, 4.618, -2.721], [3.079, 7.696, -2.721], [6.157, 1.539, -2.721], [6.157, 4.618, -2.721], [6.157, 7.696, -2.721], [4.618, 7.696, -1.633], [4.618, 1.539, -1.633], [4.618, 4.618, -1.633], [1.539, 7.696, -1.633], [1.539, 1.539, -1.633], [1.539, 4.618, -1.633], [4.618, 0.0, -0.544], [4.618, 3.079, -0.544], [4.618, 6.157, -0.544], [1.539, 0.0, -0.544], [1.539, 3.079, -0.544], [1.539, 6.157, -0.544], [0.0, 6.157, 0.544], [0.0, 0.0, 0.544], [0.0, 3.079, 0.544], [3.079, 6.157, 0.544], [3.079, 0.0, 0.544], [3.079, 3.079, 0.544], [0.0, 7.696, 1.633], [0.0, 1.539, 1.633], [0.0, 4.618, 1.633], [3.079, 7.696, 1.633], [3.079, 1.539, 1.633], [3.079, 4.618, 1.633], [1.539, 4.618, 2.721], [1.539, 7.696, 2.721], [1.539, 1.539, 2.721], [4.618, 4.618, 2.721], [4.618, 7.696, 2.721], [4.618, 1.539, 2.721], [1.539, 6.157, 3.81], [1.539, 0.0, 3.81], [1.539, 3.079, 3.81], [4.618, 6.157, 3.81], [4.618, 0.0, 3.81], [4.618, 3.079, 3.81], [3.079, 3.076, 4.898], [3.079, 6.145, 4.893], [3.079, 0.008, 4.893], [6.158, 3.076, 4.898], [6.158, 6.145, 4.893], [6.158, 0.008, 4.893], [3.079, 7.694, 5.972], [6.158, 7.694, 5.972], [-0.0, 4.609, 6.004], [3.079, 4.609, 6.004], [3.079, 1.544, 6.005], [-0.0, 1.544, 6.005], [4.619, 7.692, 7.04], [1.54, 7.692, 7.04], [4.618, 4.598, 7.09], [1.539, 4.598, 7.089], [4.618, 1.55, 7.092], [1.54, 1.55, 7.092], [4.618, 6.141, 8.153], [1.539, 6.141, 8.153], [4.618, 0.006, 8.155], [1.539, 0.006, 8.155], [4.617, 3.076, 8.209], [1.539, 3.076, 8.208], [6.158, 6.521, 9.161], [3.079, 6.521, 9.161], [3.079, 8.867, 9.17], [0.001, 8.867, 9.17], [6.156, 3.065, 9.362], [3.078, 3.065, 9.362], [4.62, 5.146, 10.688], [1.541, 5.146, 10.688], [1.541, 0.975, 10.723], [4.62, 0.975, 10.723], [0.004, 7.683, 11.532], [3.082, 7.683, 11.532], [3.083, 3.043, 11.856], [0.005, 3.043, 11.856], [0.004, 0.649, 12.494], [3.083, 0.649, 12.494], [3.084, 5.257, 12.511], [0.005, 5.257, 12.511], [4.623, 8.947, 12.759], [1.544, 8.947, 12.759], [4.623, 4.364, 12.903], [1.544, 4.364, 12.903], [1.546, 6.565, 13.71], [4.624, 6.565, 13.71], [4.624, 1.886, 13.812], [1.545, 1.886, 13.812], [3.086, 8.828, 14.605], [3.085, 4.232, 14.672], [0.007, 8.828, 14.605], [0.007, 4.232, 14.672], [3.086, 6.656, 15.517], [3.086, 2.041, 15.566], [0.008, 6.656, 15.517], [0.007, 2.041, 15.566], [1.546, 7.566, 15.874], [1.546, 2.95, 15.917], [4.625, 7.566, 15.874], [4.624, 2.95, 15.917], [1.547, 5.39, 16.793], [1.547, 0.754, 16.788], [4.625, 5.39, 16.793], [4.625, 0.754, 16.788], [3.087, 7.69, 17.666], [3.087, 3.075, 17.687], [0.009, 7.69, 17.666], [0.008, 3.075, 17.687], [3.087, 5.262, 18.572], [3.087, 0.633, 18.568], [0.008, 5.262, 18.572], [0.008, 0.633, 18.568], [1.548, 8.962, 18.928], [1.548, 4.355, 18.932], [4.627, 8.962, 18.928], [4.627, 4.355, 18.932], [1.549, 6.532, 19.832], [1.548, 1.909, 19.824], [4.627, 6.532, 19.832], [4.627, 1.91, 19.824], [3.088, 8.833, 20.705], [3.088, 4.229, 20.71], [0.01, 8.834, 20.705], [0.01, 4.228, 20.709], [3.089, 6.654, 21.619], [3.089, 2.042, 21.594], [0.01, 6.652, 21.615], [0.01, 2.042, 21.596], [1.549, 7.562, 21.976], [1.55, 2.951, 21.954], [4.627, 7.562, 21.976], [4.626, 2.951, 21.954], [1.555, 5.382, 22.882], [1.549, 0.764, 22.842], [4.622, 5.382, 22.882], [4.629, 0.764, 22.843]]}, "structure_relaxed_in_r2scan": {"lattice_angstrom": [[6.157, 0.0, 0.0], [0.0, 9.236, 0.0], [1.542, 2.452, 36.863]], "species": ["Ti", "Ti", "Ti", "Ti", "B", "B", "B", "B", "B", "B", "B", "B", "Ti", "Ti", "Ti", "Ti", "Ti", "Ti", "Ti", "Ti", "C", "C", "C", "Si", "Si", "Si", "Si", "Si", "Si", "C", "C", "C", "C", "C", "C", "Si", "Si", "Si", "Si", "Si", "Si", "C", "C", "C", "C", "C", "C", "Si", "Si", "Si", "Si", "Si", "Si", "C", "C", "C", "C", "C", "C", "Si", "Si", "Si", "Si", "Si", "Si", "C", "C", "C", "C", "C", "C", "Si", "Si", "Si", "Si", "Si", "Si", "C", "C", "C", "C", "C", "C", "Si", "Si", "Si", "Si", "Si", "Si", "C", "C", "C", "C", "C", "C", "Si", "Si", "Si", "Si", "Si", "Si", "C", "C", "C", "C", "C", "C", "Si", "Si", "Si", "Si", "Si", "Si", "C", "C", "C", "C", "C", "C", "Si", "Si", "Si", "Si", "Si", "Si", "Ti", "Ti", "Ti", "Ti", "Ti", "Ti", "Ti", "Ti", "B", "B", "B", "B", "B", "B", "B", "B", "Ti", "Ti", "Ti", "Ti", "Ti", "Ti", "Ti", "Ti", "B", "B", "B", "B", "B", "B", "B", "B", "Ti", "Ti", "Ti", "Ti", "Ti", "Ti", "Ti", "Ti", "B", "B", "B", "B", "B", "B", "B", "B", "Ti", "Ti", "Ti", "Ti", "Ti", "Ti", "Ti", "Ti", "B", "B", "B", "B", "B", "B", "B", "B", "Ti", "Ti", "Ti", "Ti"], "cartesian_positions_angstrom": [[4.618, 0.628, -13.098], [1.539, 0.631, -13.1], [4.618, 5.241, -13.048], [1.539, 5.234, -13.035], [1.539, 7.448, -12.213], [4.618, 7.447, -12.211], [4.617, 2.806, -12.188], [1.539, 2.83, -12.132], [6.159, 6.556, -11.807], [3.076, 6.556, -11.807], [3.07, 1.892, -11.79], [0.008, 1.892, -11.79], [3.082, 8.764, -10.952], [6.154, 8.764, -10.952], [6.1, 4.076, -10.85], [3.135, 4.076, -10.85], [1.539, 6.575, -10.106], [4.618, 1.722, -10.14], [4.618, 6.446, -10.098], [1.539, 1.808, -10.01], [4.618, 8.864, -9.376], [1.539, 8.918, -9.38], [4.618, 3.749, -9.338], [6.127, 3.225, -8.27], [3.109, 3.225, -8.269], [3.086, 9.072, -8.257], [6.149, 9.072, -8.257], [3.093, 6.152, -8.054], [-0.015, 6.152, -8.054], [6.138, 1.524, -7.246], [3.097, 1.524, -7.244], [0.014, 4.602, -7.004], [3.064, 4.602, -7.004], [0.004, 7.705, -6.986], [3.074, 7.706, -6.986], [1.538, 1.546, -6.083], [4.619, 1.529, -6.064], [4.618, 4.594, -5.959], [4.618, 7.704, -5.943], [1.539, 7.707, -5.942], [1.539, 4.609, -5.947], [1.54, 3.054, -4.909], [1.539, 6.153, -4.873], [1.54, 0.032, -4.911], [4.618, 3.045, -4.909], [4.618, 6.145, -4.883], [4.618, 0.021, -4.898], [3.079, 0.0, -3.81], [3.079, 3.079, -3.81], [3.079, 6.157, -3.81], [6.157, 0.0, -3.81], [6.157, 3.079, -3.81], [6.157, 6.157, -3.81], [3.079, 1.539, -2.721], [3.079, 4.618, -2.721], [3.079, 7.696, -2.721], [6.157, 1.539, -2.721], [6.157, 4.618, -2.721], [6.157, 7.696, -2.721], [4.618, 7.696, -1.633], [4.618, 1.539, -1.633], [4.618, 4.618, -1.633], [1.539, 7.696, -1.633], [1.539, 1.539, -1.633], [1.539, 4.618, -1.633], [4.618, 0.0, -0.544], [4.618, 3.079, -0.544], [4.618, 6.157, -0.544], [1.539, 0.0, -0.544], [1.539, 3.079, -0.544], [1.539, 6.157, -0.544], [0.0, 6.157, 0.544], [0.0, 0.0, 0.544], [0.0, 3.079, 0.544], [3.079, 6.157, 0.544], [3.079, 0.0, 0.544], [3.079, 3.079, 0.544], [0.0, 7.696, 1.633], [0.0, 1.539, 1.633], [0.0, 4.618, 1.633], [3.079, 7.696, 1.633], [3.079, 1.539, 1.633], [3.079, 4.618, 1.633], [1.539, 4.618, 2.721], [1.539, 7.696, 2.721], [1.539, 1.539, 2.721], [4.618, 4.618, 2.721], [4.618, 7.696, 2.721], [4.618, 1.539, 2.721], [1.539, 6.157, 3.81], [1.539, 0.0, 3.81], [1.539, 3.079, 3.81], [4.618, 6.157, 3.81], [4.618, 0.0, 3.81], [4.618, 3.079, 3.81], [3.078, 3.079, 4.902], [3.078, 6.15, 4.898], [3.078, 0.004, 4.898], [6.157, 3.079, 4.902], [6.157, 6.15, 4.898], [6.157, 0.004, 4.898], [3.079, 7.694, 5.984], [6.158, 7.694, 5.984], [0.0, 4.617, 5.996], [3.08, 4.617, 5.995], [3.079, 1.542, 5.992], [0.0, 1.542, 5.992], [4.618, 7.694, 7.056], [1.54, 7.694, 7.057], [4.618, 4.599, 7.089], [1.54, 4.599, 7.088], [4.618, 1.552, 7.086], [1.54, 1.552, 7.085], [4.619, 6.135, 8.159], [1.54, 6.134, 8.159], [4.619, 0.015, 8.15], [1.54, 0.016, 8.15], [4.619, 3.076, 8.195], [1.54, 3.076, 8.195], [6.158, 6.537, 9.197], [3.079, 6.537, 9.197], [3.079, 8.88, 9.2], [0.001, 8.88, 9.2], [6.158, 3.054, 9.353], [3.079, 3.054, 9.353], [4.619, 5.116, 10.71], [1.54, 5.116, 10.71], [1.54, 1.009, 10.777], [4.619, 1.009, 10.777], [0.001, 7.701, 11.564], [3.08, 7.701, 11.563], [3.08, 3.045, 11.86], [0.001, 3.045, 11.86], [0.001, 0.672, 12.52], [3.08, 0.672, 12.52], [3.08, 5.268, 12.521], [0.001, 5.268, 12.522], [4.619, 8.985, 12.799], [1.541, 8.985, 12.799], [4.619, 4.376, 12.924], [1.541, 4.376, 12.924], [1.541, 6.578, 13.728], [4.619, 6.578, 13.728], [4.619, 1.921, 13.829], [1.541, 1.921, 13.829], [3.08, 8.853, 14.643], [3.08, 4.256, 14.696], [0.002, 8.853, 14.643], [0.002, 4.256, 14.696], [3.08, 6.675, 15.547], [3.08, 2.062, 15.594], [0.002, 6.674, 15.547], [0.002, 2.062, 15.594], [1.541, 7.58, 15.905], [1.541, 2.965, 15.946], [4.619, 7.58, 15.905], [4.619, 2.965, 15.946], [1.54, 5.391, 16.819], [1.54, 0.768, 16.818], [4.62, 5.391, 16.819], [4.621, 0.768, 16.818], [3.08, 7.699, 17.699], [3.08, 3.084, 17.723], [0.002, 7.699, 17.698], [0.002, 3.084, 17.723], [3.08, 5.278, 18.606], [3.08, 0.65, 18.602], [0.002, 5.279, 18.606], [0.002, 0.651, 18.603], [1.542, 8.982, 18.967], [1.541, 4.375, 18.973], [4.619, 8.982, 18.967], [4.62, 4.375, 18.973], [1.541, 6.562, 19.87], [1.541, 1.939, 19.86], [4.62, 6.562, 19.87], [4.62, 1.939, 19.86], [3.08, 8.869, 20.751], [3.08, 4.258, 20.755], [0.002, 8.868, 20.753], [0.002, 4.258, 20.754], [3.08, 6.68, 21.656], [3.081, 2.058, 21.633], [0.002, 6.675, 21.655], [0.002, 2.058, 21.636], [1.542, 7.582, 22.029], [1.542, 2.964, 22.0], [4.619, 7.582, 22.029], [4.619, 2.964, 22.0], [1.555, 5.389, 22.918], [1.538, 0.768, 22.893], [4.606, 5.389, 22.918], [4.623, 0.768, 22.893]]}}], "notes_on_the_results": {"notes": ["at electron barriers under 0.02 eV the Fermi level is inside r²SCAN's own conduction band, whose electrons may hold the barrier up", "the search could add or remove atoms at the chemical potentials given, as if from a reservoir, and the interface energy includes what that gained; had the two crystals been their only source, with pure elements left over, the same cells would give 2.70 J/m², or less if those elements reacted in turn"]}, "run_times": ["structure search with the learned potential PET-MAD, 3 runs (125 to 193 atoms): 722 to 1,597 s each on 16 vCPUs (AMD EPYC, Intel Xeon).", "r²SCAN relaxation in our DFT code, 2 runs (125 to 193 atoms): 98 to 225 s each on 16 vCPUs (AMD EPYC, Intel Xeon).", "r²SCAN single point in our DFT code (125 atoms): 217 s on 16 vCPUs (AMD EPYC).", "r²SCAN single point in our DFT code (193 atoms): 201 s on 16 vCPUs (AMD EPYC)."]}